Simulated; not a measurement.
{"formula": "Lu3TaO7", "space_group": "Cmcm", "property": "dielectric response", "method": {"name": "r²SCAN perturbation theory, at 0 K", "program": "dft"}, "notes": ["The indices and the reflectance, at normal incidence, hold well below the gap and above the vibrations, and the polarisability is by Clausius and Mossotti's relation. A single permittivity is a mean over directions, and the single index and the reflectance follow from the mean electronic permittivity. The principal indices are listed lowest first, and the birefringence is their spread.", "Tensors have x along a and y in the plane of a and b, and a Born tensor is that of the atom at its site's listed position, with a row for each direction of the field. An element's sites are numbered in the structure's order.", "The listed frequencies are harmonic, at Γ and transverse, with each degenerate set given once, and a negative one is imaginary. Stability away from Γ wasn't calculated.", "The values leave out spin–orbit coupling.", "The remaining notes are on the crystal's structure and ground state.", "In a wide-gap oxide of Ti, V, Nb, Ta, Mo or W, the gap in r²SCAN is typically 0 to 15% below the measured edge of absorption, by our tests."], "values": {"static_permittivity": null, "electronic_permittivity": 4.43, "ionic_permittivity": null, "refractive_index": 2.11, "principal_refractive_indices": [2.1, 2.105, 2.112], "birefringence": 0.013, "reflectance_below_the_gap": 0.127, "electronic_polarisability_Å3_per_formula_unit": 17.5, "static_permittivity_tensor": null, "electronic_permittivity_tensor": [[4.43, 0, 0], [0, 4.46, 0], [0, 0, 4.41]], "born_charges_e": [{"site": "Lu1", "mean": 3.95, "tensor": [[3.52, 0, 0], [0, 4.07, 0], [0, 0.13, 4.26]]}, {"site": "Lu2", "mean": 3.97, "tensor": [[4.36, 0.26, 0], [-0.03, 3.67, 0], [0, 0, 3.86]]}, {"site": "Ta", "mean": 6.88, "tensor": [[6.43, 0, 0], [0, 7.12, -0.1], [0, -0.9, 7.09]]}, {"site": "O1", "mean": -2.87, "tensor": [[-1.88, 0, 0], [0, -1.62, 0], [0, 0, -5.12]]}, {"site": "O2", "mean": -2.61, "tensor": [[-2.6, -0.18, 0], [0.05, -2.83, 0], [0, 0, -2.4]]}, {"site": "O3", "mean": -2.67, "tensor": [[-2.89, 1.03, -0.26], [1.03, -2.81, 0.13], [-0.45, 0.26, -2.29]]}], "infrared_active_frequencies_cm-1": [-84, -80, 66, 82, 86, 112, 118, 127, 138, 139, 159, 187, 224, 226, 255, 267, 291, 316, 342, 348, 363, 418, 461, 501, 514, 537, 615, 618, 728], "permittivity_that_each_adds": null, "other_optical_frequencies_cm-1": [59, 73, 81, 96, 117, 118, 132, 141, 160, 162, 172, 182, 200, 266, 278, 324, 332, 333, 365, 390, 401, 402, 418, 440, 464, 499, 529, 540, 547, 662, 703, 720, 797, 962], "highest_polar_longitudinal_frequency_cm-1": 812}, "structure": {"cell": {"a": 10.368, "b": 7.22, "c": 7.358}, "sites": [["Lu", "4a", 0, 0, 0], ["Lu", "8g", 0.2305, 0.2848, 0.25], ["Ta", "4b", 0, 0.5, 0], ["O", "4c", 0, 0.414, 0.25], ["O", "8g", 0.1332, 0.0208, 0.25], ["O", "16h", 0.1306, 0.3053, 0.5372]], "relaxed_in": "r²SCAN", "starting_structure": "a calculated one from the Materials Project"}, "ground_state": {"method": "r²SCAN", "program": "dft", "energy_above_hull_meV_per_atom": 47, "magnetic_order": "none"}, "notes_on_the_results": {"notes": ["The static permittivity is too unsure to count as a result. A vibration at Γ is imaginary, at 84i cm⁻¹, so in r²SCAN the crystal would distort, unless zero-point motion or heat holds it. The ions' response holds only at a minimum. Moving the atoms along the vibration at 84i cm⁻¹ would lower the space group to Amm2. From the electrons and the real vibrations alone, the static permittivity would be 34.4 along a, 23.4 along b and 26.5 along c, with a mean of 28.1. That leaves out a polar vibration that came out imaginary or at zero, so a real crystal's value may be far higher for a field along that vibration's dipole.", "The lowest optical vibration's kinetic energy is 72% Lu and 27% O, and the highest one's 100% O.", "By site, the lowest vibration's kinetic energy is 66% Lu1 and 24% O3.", "The structure's symmetry forbids piezoelectricity.", "The remaining notes are on the crystal's structure and ground state.", "Another structure of this formula, one built by analogy with a form of Er₃TaO₇, in space group P-1, lies 38 meV per atom below the crystal."], "on_the_method": {"known_error": "In our tests against measurements, in r²SCAN, electronic permittivities under 5, in transition metals' compounds, were typically 10% off (4 crystals)."}}, "run_times": {"this_property": ["r²SCAN DFPT Γ-point phonons, permittivity and Born charges with their ground state (22 atoms, 45 k-points, further k-points of its own for the field's response): 80 s on 16 vCPUs (AMD EPYC)."]}}